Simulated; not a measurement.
{"material": "amorphous Hf₀.₈Ti₀.₂O₂ on 4H-SiC", "family": "amorphous insulators on GaN and silicon carbide", "design": {"channel": "4H-SiC", "host": "Hf", "guest": "Ti", "share": 0.2, "nitrogen": 0}, "what": "one periodic stack of amorphous Hf₀.₈Ti₀.₂O₂ and 4H-SiC(0001), with two interfaces", "formula": "Hf24Ti6C120H24O72Si120", "method": "Quenched from the melt with the learned potential PET-MAD, and partly relaxed in r²SCAN with the channel's inner planes held. The barriers use this stack's line-up, HSE06 edges for the channel, and dielectric-dependent PBE0 edges for the vibrating glass. The channel is two mirrored halves, whose backs are capped with hydrogen and face each other across a gap.", "check_against_measurements": {"summary": "Barriers for holes were compared with 18 photoemission values from three groups, mostly of simple oxides on GaN. A change of insulator within one group's values was 0.63 eV off, against 1.03 eV for predicting no change, but among the metal oxides alone it was hardly better than predicting no change. Barriers for electrons failed the same check (1.6 eV off, no better than no change), and oxynitrides, the interface's own dipole and the other properties are unchecked.", "properties": {"barrier for holes": {"bar": "missed, with an error in a change of 0.63 eV, where 0.5 was allowed and predicting no change gives 1.03", "least_change_taken_as_resolved": "0.65 eV"}}, "failed": {"barrier for electrons": "an error in a change of 1.63 eV, against a bar of 0.50 and 1.60 for predicting no change"}}, "known_limit": "Against 12 measured cases on GaN and SiC, ten of this method's conduction edges were within about 0.8 eV, as often high as low. MgO's was about 3 eV too low, and that of an oxide of Al and Ti 1.5 eV too high. So a change in the barrier for electrons between insulators was no better than predicting none.", "caveats": ["By our own rule, a cell is partly crystallised if its cations' strongest Bragg peak is over half a perfect crystal's. Glassy ones have 0.15 to 0.4 of it, and some lie between.", "The hybrid's gaps of these glasses can miss those of real films by about 2 eV either way. Silica's is 9.9 eV against a measured 8.9 (Afanas'ev and Stesmans, 2000), and MgO's barriers on GaN are 2.3 eV for holes and 0.1 for electrons, against a measured 1.2 and 2.8 (Supardan and colleagues, 2019)."], "against_photoemission": "This very pair wasn't compared. In the check's HfO₂ on 4H-SiC, the insulator's conduction edge over the channel's valence edge is 0.23 eV above one group's measured value, and the barrier for holes is 0.57 eV above one group's measured value. This design may miss by another amount.", "quench_ps": 13.8, "partly_crystallised": false, "strongest_bragg_peak_of_the_cations": 0.267, "barriers_ev": {"electrons": 0.288, "holes": 2.171}, "r2scan_gap_at_one_k_point_ev": 1.828, "largest_force_left_ev_angstrom": 0.061, "structure_from_learned_potential": {"lattice_angstrom": [[9.228, 5.328, 0.0], [-9.228, 5.328, 0.0], [0.0, 0.0, 44.009]], "sites_fractional": [["Si", 0.998, 0.5058, 0.6214], ["Si", 0.1622, 0.8341, 0.6218], ["Si", 0.9982, 0.0036, 0.6227], ["Si", 0.165, 0.3357, 0.6227], ["Si", 0.3321, 0.6696, 0.6227], ["Si", 0.331, 0.173, 0.6236], ["Si", 0.5033, 0.5044, 0.6208], ["Si", 0.6663, 0.8401, 0.6233], ["Si", 0.4973, 0.0003, 0.6233], ["Si", 0.6616, 0.3341, 0.6237], ["Si", 0.8324, 0.6729, 0.6233], ["Si", 0.8313, 0.1725, 0.623], ["C", 0.166, 0.669, 0.6076], ["C", 0.3316, 0.0036, 0.6098], ["C", 0.1644, 0.1697, 0.6085], ["C", 0.3326, 0.5018, 0.6089], ["C", 0.4986, 0.8357, 0.6085], ["C", 0.4988, 0.3348, 0.6079], ["C", 0.6681, 0.6738, 0.6082], ["C", 0.8325, 0.0062, 0.6086], ["C", 0.6638, 0.1687, 0.6089], ["C", 0.8289, 0.5027, 0.6092], ["C", 0.9974, 0.8367, 0.608], ["C", 0.999, 0.3375, 0.6087], ["Si", 0.1667, 0.667, 0.5652], ["Si", 0.3332, 0.0009, 0.5661], ["Si", 0.1663, 0.1671, 0.5656], ["Si", 0.333, 0.5001, 0.5656], ["Si", 0.4999, 0.8338, 0.5657], ["Si", 0.4999, 0.3331, 0.5654], ["Si", 0.6674, 0.6684, 0.5655], ["Si", 0.8331, 0.0011, 0.5657], ["Si", 0.666, 0.1669, 0.5658], ["Si", 0.8321, 0.5004, 0.5658], ["Si", 0.9992, 0.8337, 0.5654], ["Si", 0.9998, 0.3337, 0.5655], ["C", 0.1667, 0.5, 0.5513], ["C", 0.3333, 0.8333, 0.5513], ["C", 0.1667, 1.0, 0.5513], ["C", 0.3333, 0.3333, 0.5513], ["C", 0.5, 0.6667, 0.5513], ["C", 0.5, 0.1667, 0.5513], ["C", 0.6667, 0.5, 0.5513], ["C", 0.8333, 0.8333, 0.5513], ["C", 0.6667, 1.0, 0.5513], ["C", 0.8333, 0.3333, 0.5513], ["C", 0.0, 0.6667, 0.5513], ["C", 0.0, 0.1667, 0.5513], ["Si", 0.1667, 0.5, 0.5083], ["Si", 0.3333, 0.8333, 0.5083], ["Si", 0.1667, 1.0, 0.5083], ["Si", 0.3333, 0.3333, 0.5083], ["Si", 0.5, 0.6667, 0.5083], ["Si", 0.5, 0.1667, 0.5083], ["Si", 0.6667, 0.5, 0.5083], ["Si", 0.8333, 0.8333, 0.5083], ["Si", 0.6667, 1.0, 0.5083], ["Si", 0.8333, 0.3333, 0.5083], ["Si", 0.0, 0.6667, 0.5083], ["Si", 0.0, 0.1667, 0.5083], ["C", 0.1667, 0.6667, 0.4939], ["C", 0.3333, 0.0, 0.4939], ["C", 0.1667, 0.1667, 0.4939], ["C", 0.3333, 0.5, 0.4939], ["C", 0.5, 0.8333, 0.4939], ["C", 0.5, 0.3333, 0.4939], ["C", 0.6667, 0.6667, 0.4939], ["C", 0.8333, 0.0, 0.4939], ["C", 0.6667, 0.1667, 0.4939], ["C", 0.8333, 0.5, 0.4939], ["C", 0.0, 0.8333, 0.4939], ["C", 0.0, 0.3333, 0.4939], ["Si", 0.1667, 0.6667, 0.451], ["Si", 0.3333, 0.0, 0.451], ["Si", 0.1667, 0.1667, 0.451], ["Si", 0.3333, 0.5, 0.451], ["Si", 0.5, 0.8333, 0.451], ["Si", 0.5, 0.3333, 0.451], ["Si", 0.6667, 0.6667, 0.451], ["Si", 0.8333, 0.0, 0.451], ["Si", 0.6667, 0.1667, 0.451], ["Si", 0.8333, 0.5, 0.451], ["Si", 0.0, 0.8333, 0.451], ["Si", 0.0, 0.3333, 0.451], ["C", 1.0, 0.5, 0.4369], ["C", 0.1667, 0.8333, 0.4369], ["C", 0.0, 0.0, 0.4369], ["C", 0.1667, 0.3333, 0.4369], ["C", 0.3333, 0.6667, 0.4369], ["C", 0.3333, 0.1667, 0.4369], ["C", 0.5, 0.5, 0.4369], ["C", 0.6667, 0.8333, 0.4369], ["C", 0.5, 1.0, 0.4369], ["C", 0.6667, 0.3333, 0.4369], ["C", 0.8333, 0.6667, 0.4369], ["C", 0.8333, 0.1667, 0.4369], ["Si", 1.0, 0.5, 0.3938], ["Si", 0.1667, 0.8333, 0.3938], ["Si", 0.0, 0.0, 0.3938], ["Si", 0.1667, 0.3333, 0.3938], ["Si", 0.3333, 0.6667, 0.3938], ["Si", 0.3333, 0.1667, 0.3938], ["Si", 0.5, 0.5, 0.3938], ["Si", 0.6667, 0.8333, 0.3938], ["Si", 0.5, 1.0, 0.3938], ["Si", 0.6667, 0.3333, 0.3938], ["Si", 0.8333, 0.6667, 0.3938], ["Si", 0.8333, 0.1667, 0.3938], ["C", 0.1667, 0.6667, 0.3795], ["C", 0.3333, 0.0, 0.3795], ["C", 0.1667, 0.1667, 0.3795], ["C", 0.3333, 0.5, 0.3795], ["C", 0.5, 0.8333, 0.3795], ["C", 0.5, 0.3333, 0.3795], ["C", 0.6667, 0.6667, 0.3795], ["C", 0.8333, 0.0, 0.3795], ["C", 0.6667, 0.1667, 0.3795], ["C", 0.8333, 0.5, 0.3795], ["C", 0.0, 0.8333, 0.3795], ["C", 0.0, 0.3333, 0.3795], ["H", 0.1667, 0.6667, 0.3552], ["H", 0.3333, 0.0, 0.3552], ["H", 0.1667, 0.1667, 0.3552], ["H", 0.3333, 0.5, 0.3552], ["H", 0.5, 0.8333, 0.3552], ["H", 0.5, 0.3333, 0.3552], ["H", 0.6667, 0.6667, 0.3552], ["H", 0.8333, 0.0, 0.3552], ["H", 0.6667, 0.1667, 0.3552], ["H", 0.8333, 0.5, 0.3552], ["H", 0.0, 0.8333, 0.3552], ["H", 0.0, 0.3333, 0.3552], ["Si", 0.0014, 0.4997, 0.9996], ["Si", 0.1656, 0.8305, 0.9989], ["Si", 0.9985, 0.9978, 0.9994], ["Si", 0.1675, 0.3338, 0.9997], ["Si", 0.3344, 0.6678, 0.0001], ["Si", 0.3339, 0.1667, 0.0006], ["Si", 0.5004, 0.5016, 0.999], ["Si", 0.667, 0.835, 0.9992], ["Si", 0.502, 0.002, 0.0001], ["Si", 0.6683, 0.337, 0.9996], ["Si", 0.8368, 0.6664, 0.0004], ["Si", 0.834, 0.1677, 0.0001], ["C", 0.1677, 0.6665, 0.0143], ["C", 0.3331, 0.9992, 0.0133], ["C", 0.1665, 0.1658, 0.0137], ["C", 0.3346, 0.5006, 0.0138], ["C", 0.5008, 0.835, 0.0141], ["C", 0.5003, 0.3348, 0.0139], ["C", 0.6679, 0.6674, 0.0132], ["C", 0.8336, 0.0001, 0.0142], ["C", 0.6671, 0.1695, 0.0141], ["C", 0.8343, 0.4994, 0.0144], ["C", 0.0012, 0.8332, 0.0141], ["C", 0.0015, 0.3335, 0.0138], ["Si", 0.1667, 0.6667, 0.057], ["Si", 0.3331, 0.9996, 0.0569], ["Si", 0.1664, 0.1664, 0.057], ["Si", 0.3336, 0.5001, 0.057], ["Si", 0.5002, 0.8338, 0.0571], ["Si", 0.5002, 0.3338, 0.0571], ["Si", 0.6668, 0.6669, 0.0567], ["Si", 0.8333, 0.9998, 0.057], ["Si", 0.6668, 0.1674, 0.0571], ["Si", 0.8334, 0.4997, 0.0572], ["Si", 0.0002, 0.8333, 0.057], ["Si", 0.0004, 0.3335, 0.0569], ["C", 0.1667, 0.5, 0.0714], ["C", 0.3333, 0.8333, 0.0714], ["C", 0.1667, 1.0, 0.0714], ["C", 0.3333, 0.3333, 0.0714], ["C", 0.5, 0.6667, 0.0714], ["C", 0.5, 0.1667, 0.0714], ["C", 0.6667, 0.5, 0.0714], ["C", 0.8333, 0.8333, 0.0714], ["C", 0.6667, 1.0, 0.0714], ["C", 0.8333, 0.3333, 0.0714], ["C", 0.0, 0.6667, 0.0714], ["C", 0.0, 0.1667, 0.0714], ["Si", 0.1667, 0.5, 0.1144], ["Si", 0.3333, 0.8333, 0.1144], ["Si", 0.1667, 1.0, 0.1144], ["Si", 0.3333, 0.3333, 0.1144], ["Si", 0.5, 0.6667, 0.1144], ["Si", 0.5, 0.1667, 0.1144], ["Si", 0.6667, 0.5, 0.1144], ["Si", 0.8333, 0.8333, 0.1144], ["Si", 0.6667, 1.0, 0.1144], ["Si", 0.8333, 0.3333, 0.1144], ["Si", 0.0, 0.6667, 0.1144], ["Si", 0.0, 0.1667, 0.1144], ["C", 0.1667, 0.6667, 0.1288], ["C", 0.3333, 0.0, 0.1288], ["C", 0.1667, 0.1667, 0.1288], ["C", 0.3333, 0.5, 0.1288], ["C", 0.5, 0.8333, 0.1288], ["C", 0.5, 0.3333, 0.1288], ["C", 0.6667, 0.6667, 0.1288], ["C", 0.8333, 0.0, 0.1288], ["C", 0.6667, 0.1667, 0.1288], ["C", 0.8333, 0.5, 0.1288], ["C", 0.0, 0.8333, 0.1288], ["C", 0.0, 0.3333, 0.1288], ["Si", 0.1667, 0.6667, 0.1716], ["Si", 0.3333, 0.0, 0.1716], ["Si", 0.1667, 0.1667, 0.1716], ["Si", 0.3333, 0.5, 0.1716], ["Si", 0.5, 0.8333, 0.1716], ["Si", 0.5, 0.3333, 0.1716], ["Si", 0.6667, 0.6667, 0.1716], ["Si", 0.8333, 0.0, 0.1716], ["Si", 0.6667, 0.1667, 0.1716], ["Si", 0.8333, 0.5, 0.1716], ["Si", 0.0, 0.8333, 0.1716], ["Si", 0.0, 0.3333, 0.1716], ["C", 1.0, 0.5, 0.1858], ["C", 0.1667, 0.8333, 0.1858], ["C", 0.0, 0.0, 0.1858], ["C", 0.1667, 0.3333, 0.1858], ["C", 0.3333, 0.6667, 0.1858], ["C", 0.3333, 0.1667, 0.1858], ["C", 0.5, 0.5, 0.1858], ["C", 0.6667, 0.8333, 0.1858], ["C", 0.5, 1.0, 0.1858], ["C", 0.6667, 0.3333, 0.1858], ["C", 0.8333, 0.6667, 0.1858], ["C", 0.8333, 0.1667, 0.1858], ["Si", 1.0, 0.5, 0.2288], ["Si", 0.1667, 0.8333, 0.2288], ["Si", 0.0, 0.0, 0.2288], ["Si", 0.1667, 0.3333, 0.2288], ["Si", 0.3333, 0.6667, 0.2288], ["Si", 0.3333, 0.1667, 0.2288], ["Si", 0.5, 0.5, 0.2288], ["Si", 0.6667, 0.8333, 0.2288], ["Si", 0.5, 1.0, 0.2288], ["Si", 0.6667, 0.3333, 0.2288], ["Si", 0.8333, 0.6667, 0.2288], ["Si", 0.8333, 0.1667, 0.2288], ["C", 0.1667, 0.6667, 0.2432], ["C", 0.3333, 0.0, 0.2432], ["C", 0.1667, 0.1667, 0.2432], ["C", 0.3333, 0.5, 0.2432], ["C", 0.5, 0.8333, 0.2432], ["C", 0.5, 0.3333, 0.2432], ["C", 0.6667, 0.6667, 0.2432], ["C", 0.8333, 0.0, 0.2432], ["C", 0.6667, 0.1667, 0.2432], ["C", 0.8333, 0.5, 0.2432], ["C", 0.0, 0.8333, 0.2432], ["C", 0.0, 0.3333, 0.2432], ["H", 0.1667, 0.6667, 0.2675], ["H", 0.3333, 0.0, 0.2675], ["H", 0.1667, 0.1667, 0.2675], ["H", 0.3333, 0.5, 0.2675], ["H", 0.5, 0.8333, 0.2675], ["H", 0.5, 0.3333, 0.2675], ["H", 0.6667, 0.6667, 0.2675], ["H", 0.8333, 0.0, 0.2675], ["H", 0.6667, 0.1667, 0.2675], ["H", 0.8333, 0.5, 0.2675], ["H", 0.0, 0.8333, 0.2675], ["H", 0.0, 0.3333, 0.2675], ["Ti", 0.6358, 0.5177, 0.6895], ["O", 0.8725, 0.0388, 0.7193], ["Hf", 0.0051, 0.3605, 0.6879], ["O", 0.8462, 0.0302, 0.9074], ["O", 0.2076, 0.6854, 0.7864], ["O", 0.7303, 0.3388, 0.7942], ["Hf", 0.2048, 0.0066, 0.8707], ["O", 0.3414, 0.6692, 0.963], ["O", 0.8339, 0.6789, 0.6611], ["O", 0.6679, 0.6863, 0.707], ["Hf", 0.8362, 0.8858, 0.6901], ["Ti", 0.632, 0.8415, 0.7909], ["O", 0.7535, 0.0865, 0.7786], ["O", 0.8238, 0.1617, 0.9634], ["Hf", 0.6979, 0.0094, 0.9349], ["Hf", 0.0229, 0.6866, 0.6913], ["O", 0.1425, 0.8143, 0.6581], ["O", 0.7411, 0.7935, 0.7601], ["O", 0.4952, 0.6543, 0.7822], ["Ti", 0.5681, 0.6106, 0.7478], ["O", 0.7617, 0.7317, 0.9116], ["Hf", 0.2884, 0.2909, 0.9328], ["O", 0.6596, 0.3446, 0.9615], ["Hf", 0.763, 0.4073, 0.7463], ["O", 0.1786, 0.3325, 0.9624], ["O", 0.6496, 0.3244, 0.6615], ["Hf", 0.3586, 0.0353, 0.7371], ["O", 0.3718, 0.0365, 0.9008], ["O", 0.0421, 0.1996, 0.8352], ["O", 0.1576, 0.1165, 0.9077], ["Hf", 0.2858, 0.8882, 0.8033], ["O", 0.9118, 0.6275, 0.7701], ["O", 0.1565, 0.8181, 0.962], ["O", 0.4593, 0.4352, 0.7122], ["O", 0.055, 0.8165, 0.9012], ["O", 0.7538, 0.8695, 0.8212], ["O", 0.9893, 0.0332, 0.7766], ["O", 0.8982, 0.6296, 0.8326], ["O", 0.5171, 0.8451, 0.9015], ["O", 0.6622, 0.8424, 0.9621], ["Hf", 0.2759, 0.2807, 0.6953], ["O", 0.3176, 0.9067, 0.8501], ["O", 0.3328, 0.6752, 0.6595], ["O", 0.6767, 0.8548, 0.6603], ["O", 0.1563, 0.3352, 0.6608], ["O", 0.8316, 0.194, 0.6608], ["Hf", 0.046, 0.6574, 0.9319], ["O", 0.9601, 0.9122, 0.8659], ["O", 0.5727, 0.2426, 0.7247], ["O", 0.171, 0.377, 0.7781], ["O", 0.1448, 0.9655, 0.8235], ["O", 0.1785, 0.9107, 0.7655], ["O", 0.9962, 0.5105, 0.6589], ["Hf", 0.1647, 0.3976, 0.8227], ["Ti", 0.4375, 0.4124, 0.8691], ["O", 0.3535, 0.4811, 0.8432], ["O", 0.3436, 0.1723, 0.9622], ["O", 0.6279, 0.1225, 0.8409], ["Hf", 0.1828, 0.5462, 0.754], ["O", 0.0889, 0.5533, 0.712], ["O", 0.2419, 0.8352, 0.7124], ["Hf", 0.6813, 0.5361, 0.9331], ["O", 0.9566, 0.4079, 0.763], ["Hf", 0.5092, 0.1707, 0.9342], ["Ti", 0.9123, 0.5111, 0.8053], ["O", 0.9696, 0.8238, 0.7147], ["O", 0.9904, 0.0013, 0.6597], ["O", 0.8484, 0.5422, 0.9068], ["O", 0.8293, 0.2667, 0.7168], ["O", 0.8407, 0.6553, 0.9629], ["Hf", 0.8468, 0.6773, 0.8731], ["O", 0.5129, 0.0166, 0.9623], ["O", 0.4995, 0.9029, 0.8027], ["O", 0.4985, 0.341, 0.9141], ["O", 0.2535, 0.1258, 0.7215], ["O", 0.5034, 0.5004, 0.9611], ["O", 0.6316, 0.5348, 0.8669], ["O", 0.9935, 0.9893, 0.9625], ["Hf", 0.368, 0.6552, 0.9202], ["O", 0.5228, 0.5072, 0.6573], ["O", 0.0026, 0.5052, 0.9628], ["O", 0.5208, 0.9861, 0.7181], ["Hf", 0.5051, 0.9953, 0.8749], ["O", 0.3759, 0.6513, 0.7286], ["O", 0.6321, 0.4945, 0.7571], ["Hf", 0.9707, 0.0015, 0.8243], ["Hf", 0.9548, 0.9376, 0.9192], ["O", 0.3504, 0.4665, 0.9042], ["O", 0.4419, 0.0814, 0.7815], ["Hf", 0.9601, 0.8326, 0.7591], ["O", 0.0274, 0.4672, 0.8274], ["O", 0.3432, 0.2202, 0.8597], ["O", 0.1152, 0.3121, 0.7196], ["O", 0.326, 0.1942, 0.6601], ["O", 0.1918, 0.6406, 0.9071], ["O", 0.6433, 0.1373, 0.9077], ["Hf", 0.9444, 0.1803, 0.7534], ["Hf", 0.3912, 0.7929, 0.6973], ["O", 0.8108, 0.5242, 0.7074], ["Ti", 0.6254, 0.1283, 0.8005], ["Hf", 0.6444, 0.1646, 0.6906], ["O", 0.5034, 0.998, 0.6608]]}, "structure_after_r2scan": {"lattice_angstrom": [[9.228, 5.328, 0.0], [-9.228, 5.328, 0.0], [0.0, 0.0, 44.009]], "sites_fractional": [["Si", 0.9991, 0.5036, 0.6215], ["Si", 0.1626, 0.8322, 0.6219], ["Si", 0.9989, 0.0013, 0.6227], ["Si", 0.1665, 0.3339, 0.6226], ["Si", 0.3323, 0.668, 0.6226], ["Si", 0.3316, 0.1705, 0.6235], ["Si", 0.5027, 0.5018, 0.6213], ["Si", 0.6662, 0.8373, 0.6238], ["Si", 0.4978, 0.9988, 0.6232], ["Si", 0.6623, 0.3325, 0.6237], ["Si", 0.8329, 0.6703, 0.6232], ["Si", 0.8321, 0.1702, 0.6228], ["C", 0.1662, 0.6674, 0.6077], ["C", 0.3319, 0.0017, 0.6098], ["C", 0.165, 0.1676, 0.6086], ["C", 0.3333, 0.5006, 0.609], ["C", 0.4994, 0.8342, 0.6087], ["C", 0.4992, 0.3333, 0.608], ["C", 0.6677, 0.6713, 0.6086], ["C", 0.8326, 0.0035, 0.609], ["C", 0.6645, 0.1674, 0.6091], ["C", 0.8302, 0.5009, 0.6093], ["C", 0.998, 0.8348, 0.608], ["C", 0.0, 0.3357, 0.6088], ["Si", 0.1667, 0.6667, 0.5652], ["Si", 0.3331, 0.0004, 0.5661], ["Si", 0.1664, 0.1667, 0.5656], ["Si", 0.3332, 0.4999, 0.5657], ["Si", 0.5001, 0.8335, 0.5657], ["Si", 0.4999, 0.3328, 0.5655], ["Si", 0.6673, 0.668, 0.5656], ["Si", 0.8329, 0.0005, 0.5658], ["Si", 0.6661, 0.1667, 0.5658], ["Si", 0.8323, 0.5001, 0.5658], ["Si", 0.9992, 0.8334, 0.5654], ["Si", 0.0001, 0.3334, 0.5655], ["C", 0.1667, 0.5, 0.5513], ["C", 0.3333, 0.8333, 0.5513], ["C", 0.1667, 1.0, 0.5513], ["C", 0.3333, 0.3333, 0.5513], ["C", 0.5, 0.6667, 0.5513], ["C", 0.5, 0.1667, 0.5513], ["C", 0.6667, 0.5, 0.5513], ["C", 0.8333, 0.8333, 0.5513], ["C", 0.6667, 1.0, 0.5513], ["C", 0.8333, 0.3333, 0.5513], ["C", 0.0, 0.6667, 0.5513], ["C", 0.0, 0.1667, 0.5513], ["Si", 0.1667, 0.5, 0.5083], ["Si", 0.3333, 0.8333, 0.5083], ["Si", 0.1667, 1.0, 0.5083], ["Si", 0.3333, 0.3333, 0.5083], ["Si", 0.5, 0.6667, 0.5083], ["Si", 0.5, 0.1667, 0.5083], ["Si", 0.6667, 0.5, 0.5083], ["Si", 0.8333, 0.8333, 0.5083], ["Si", 0.6667, 1.0, 0.5083], ["Si", 0.8333, 0.3333, 0.5083], ["Si", 0.0, 0.6667, 0.5083], ["Si", 0.0, 0.1667, 0.5083], ["C", 0.1667, 0.6667, 0.4939], ["C", 0.3333, 0.0, 0.4939], ["C", 0.1667, 0.1667, 0.4939], ["C", 0.3333, 0.5, 0.4939], ["C", 0.5, 0.8333, 0.4939], ["C", 0.5, 0.3333, 0.4939], ["C", 0.6667, 0.6667, 0.4939], ["C", 0.8333, 0.0, 0.4939], ["C", 0.6667, 0.1667, 0.4939], ["C", 0.8333, 0.5, 0.4939], ["C", 0.0, 0.8333, 0.4939], ["C", 0.0, 0.3333, 0.4939], ["Si", 0.1667, 0.6667, 0.451], ["Si", 0.3333, 0.0, 0.451], ["Si", 0.1667, 0.1667, 0.451], ["Si", 0.3333, 0.5, 0.451], ["Si", 0.5, 0.8333, 0.451], ["Si", 0.5, 0.3333, 0.451], ["Si", 0.6667, 0.6667, 0.451], ["Si", 0.8333, 0.0, 0.451], ["Si", 0.6667, 0.1667, 0.451], ["Si", 0.8333, 0.5, 0.451], ["Si", 0.0, 0.8333, 0.451], ["Si", 0.0, 0.3333, 0.451], ["C", 1.0, 0.5, 0.4369], ["C", 0.1667, 0.8333, 0.4369], ["C", 0.0, 0.0, 0.4369], ["C", 0.1667, 0.3333, 0.4369], ["C", 0.3333, 0.6667, 0.4369], ["C", 0.3333, 0.1667, 0.4369], ["C", 0.5, 0.5, 0.4369], ["C", 0.6667, 0.8333, 0.4369], ["C", 0.5, 1.0, 0.4369], ["C", 0.6667, 0.3333, 0.4369], ["C", 0.8333, 0.6667, 0.4369], ["C", 0.8333, 0.1667, 0.4369], ["Si", 1.0, 0.5, 0.3938], ["Si", 0.1667, 0.8333, 0.3938], ["Si", 0.0, 0.0, 0.3938], ["Si", 0.1667, 0.3333, 0.3938], ["Si", 0.3333, 0.6667, 0.3938], ["Si", 0.3333, 0.1667, 0.3938], ["Si", 0.5, 0.5, 0.3938], ["Si", 0.6667, 0.8333, 0.3938], ["Si", 0.5, 1.0, 0.3938], ["Si", 0.6667, 0.3333, 0.3938], ["Si", 0.8333, 0.6667, 0.3938], ["Si", 0.8333, 0.1667, 0.3938], ["C", 0.1667, 0.6667, 0.3795], ["C", 0.3333, 0.0, 0.3795], ["C", 0.1667, 0.1667, 0.3795], ["C", 0.3333, 0.5, 0.3795], ["C", 0.5, 0.8333, 0.3795], ["C", 0.5, 0.3333, 0.3795], ["C", 0.6667, 0.6667, 0.3795], ["C", 0.8333, 0.0, 0.3795], ["C", 0.6667, 0.1667, 0.3795], ["C", 0.8333, 0.5, 0.3795], ["C", 0.0, 0.8333, 0.3795], ["C", 0.0, 0.3333, 0.3795], ["H", 0.1667, 0.6667, 0.3552], ["H", 0.3333, 0.0, 0.3552], ["H", 0.1667, 0.1667, 0.3552], ["H", 0.3333, 0.5, 0.3552], ["H", 0.5, 0.8333, 0.3552], ["H", 0.5, 0.3333, 0.3552], ["H", 0.6667, 0.6667, 0.3552], ["H", 0.8333, 0.0, 0.3552], ["H", 0.6667, 0.1667, 0.3552], ["H", 0.8333, 0.5, 0.3552], ["H", 0.0, 0.8333, 0.3552], ["H", 0.0, 0.3333, 0.3552], ["Si", 0.0011, 0.4974, 0.0], ["Si", 0.1648, 0.8278, 0.999], ["Si", 0.9983, 0.9957, 0.9996], ["Si", 0.1677, 0.3317, 0.9998], ["Si", 0.3342, 0.6656, 0.0004], ["Si", 0.3337, 0.1643, 0.0007], ["Si", 0.5006, 0.4999, 0.9991], ["Si", 0.6668, 0.8329, 0.9996], ["Si", 0.502, 0.9994, 0.0004], ["Si", 0.6679, 0.334, 0.9998], ["Si", 0.8357, 0.664, 0.0005], ["Si", 0.8342, 0.1657, 0.0004], ["C", 0.1676, 0.6646, 0.0144], ["C", 0.3328, 0.9969, 0.0133], ["C", 0.1664, 0.1638, 0.0137], ["C", 0.3345, 0.4988, 0.0139], ["C", 0.5006, 0.8328, 0.0142], ["C", 0.5002, 0.3329, 0.0139], ["C", 0.6677, 0.6658, 0.0134], ["C", 0.8337, 0.9984, 0.0143], ["C", 0.6673, 0.1674, 0.0142], ["C", 0.8339, 0.4975, 0.0145], ["C", 0.0007, 0.8313, 0.0141], ["C", 0.0016, 0.3315, 0.0139], ["Si", 0.1667, 0.6664, 0.057], ["Si", 0.3329, 0.999, 0.0569], ["Si", 0.1663, 0.166, 0.0569], ["Si", 0.3335, 0.4997, 0.0569], ["Si", 0.5001, 0.8334, 0.0571], ["Si", 0.5001, 0.3335, 0.057], ["Si", 0.6667, 0.6666, 0.0568], ["Si", 0.8333, 0.9994, 0.057], ["Si", 0.6668, 0.1671, 0.0571], ["Si", 0.8332, 0.4992, 0.0572], ["Si", 0.0, 0.8328, 0.057], ["Si", 0.0004, 0.333, 0.057], ["C", 0.1667, 0.5, 0.0714], ["C", 0.3333, 0.8333, 0.0714], ["C", 0.1667, 1.0, 0.0714], ["C", 0.3333, 0.3333, 0.0714], ["C", 0.5, 0.6667, 0.0714], ["C", 0.5, 0.1667, 0.0714], ["C", 0.6667, 0.5, 0.0714], ["C", 0.8333, 0.8333, 0.0714], ["C", 0.6667, 1.0, 0.0714], ["C", 0.8333, 0.3333, 0.0714], ["C", 0.0, 0.6667, 0.0714], ["C", 0.0, 0.1667, 0.0714], ["Si", 0.1667, 0.5, 0.1144], ["Si", 0.3333, 0.8333, 0.1144], ["Si", 0.1667, 1.0, 0.1144], ["Si", 0.3333, 0.3333, 0.1144], ["Si", 0.5, 0.6667, 0.1144], ["Si", 0.5, 0.1667, 0.1144], ["Si", 0.6667, 0.5, 0.1144], ["Si", 0.8333, 0.8333, 0.1144], ["Si", 0.6667, 1.0, 0.1144], ["Si", 0.8333, 0.3333, 0.1144], ["Si", 0.0, 0.6667, 0.1144], ["Si", 0.0, 0.1667, 0.1144], ["C", 0.1667, 0.6667, 0.1288], ["C", 0.3333, 0.0, 0.1288], ["C", 0.1667, 0.1667, 0.1288], ["C", 0.3333, 0.5, 0.1288], ["C", 0.5, 0.8333, 0.1288], ["C", 0.5, 0.3333, 0.1288], ["C", 0.6667, 0.6667, 0.1288], ["C", 0.8333, 0.0, 0.1288], ["C", 0.6667, 0.1667, 0.1288], ["C", 0.8333, 0.5, 0.1288], ["C", 0.0, 0.8333, 0.1288], ["C", 0.0, 0.3333, 0.1288], ["Si", 0.1667, 0.6667, 0.1716], ["Si", 0.3333, 0.0, 0.1716], ["Si", 0.1667, 0.1667, 0.1716], ["Si", 0.3333, 0.5, 0.1716], ["Si", 0.5, 0.8333, 0.1716], ["Si", 0.5, 0.3333, 0.1716], ["Si", 0.6667, 0.6667, 0.1716], ["Si", 0.8333, 0.0, 0.1716], ["Si", 0.6667, 0.1667, 0.1716], ["Si", 0.8333, 0.5, 0.1716], ["Si", 0.0, 0.8333, 0.1716], ["Si", 0.0, 0.3333, 0.1716], ["C", 1.0, 0.5, 0.1858], ["C", 0.1667, 0.8333, 0.1858], ["C", 0.0, 0.0, 0.1858], ["C", 0.1667, 0.3333, 0.1858], ["C", 0.3333, 0.6667, 0.1858], ["C", 0.3333, 0.1667, 0.1858], ["C", 0.5, 0.5, 0.1858], ["C", 0.6667, 0.8333, 0.1858], ["C", 0.5, 1.0, 0.1858], ["C", 0.6667, 0.3333, 0.1858], ["C", 0.8333, 0.6667, 0.1858], ["C", 0.8333, 0.1667, 0.1858], ["Si", 1.0, 0.5, 0.2288], ["Si", 0.1667, 0.8333, 0.2288], ["Si", 0.0, 0.0, 0.2288], ["Si", 0.1667, 0.3333, 0.2288], ["Si", 0.3333, 0.6667, 0.2288], ["Si", 0.3333, 0.1667, 0.2288], ["Si", 0.5, 0.5, 0.2288], ["Si", 0.6667, 0.8333, 0.2288], ["Si", 0.5, 1.0, 0.2288], ["Si", 0.6667, 0.3333, 0.2288], ["Si", 0.8333, 0.6667, 0.2288], ["Si", 0.8333, 0.1667, 0.2288], ["C", 0.1667, 0.6667, 0.2432], ["C", 0.3333, 0.0, 0.2432], ["C", 0.1667, 0.1667, 0.2432], ["C", 0.3333, 0.5, 0.2432], ["C", 0.5, 0.8333, 0.2432], ["C", 0.5, 0.3333, 0.2432], ["C", 0.6667, 0.6667, 0.2432], ["C", 0.8333, 0.0, 0.2432], ["C", 0.6667, 0.1667, 0.2432], ["C", 0.8333, 0.5, 0.2432], ["C", 0.0, 0.8333, 0.2432], ["C", 0.0, 0.3333, 0.2432], ["H", 0.1667, 0.6667, 0.2675], ["H", 0.3333, 0.0, 0.2675], ["H", 0.1667, 0.1667, 0.2675], ["H", 0.3333, 0.5, 0.2675], ["H", 0.5, 0.8333, 0.2675], ["H", 0.5, 0.3333, 0.2675], ["H", 0.6667, 0.6667, 0.2675], ["H", 0.8333, 0.0, 0.2675], ["H", 0.6667, 0.1667, 0.2675], ["H", 0.8333, 0.5, 0.2675], ["H", 0.0, 0.8333, 0.2675], ["H", 0.0, 0.3333, 0.2675], ["Ti", 0.6426, 0.5105, 0.6884], ["O", 0.8791, 0.0287, 0.7196], ["Hf", 0.01, 0.3546, 0.6876], ["O", 0.8497, 0.0234, 0.9081], ["O", 0.2172, 0.6728, 0.7862], ["O", 0.737, 0.3255, 0.794], ["Hf", 0.2087, 0.9957, 0.8705], ["O", 0.3419, 0.6666, 0.9633], ["O", 0.8333, 0.6735, 0.6613], ["O", 0.675, 0.6771, 0.7077], ["Hf", 0.8399, 0.8765, 0.6897], ["Ti", 0.64, 0.8286, 0.7904], ["O", 0.7642, 0.0755, 0.7792], ["O", 0.8258, 0.1589, 0.9637], ["Hf", 0.7019, 0.0069, 0.9353], ["Hf", 0.0311, 0.6807, 0.6911], ["O", 0.1436, 0.812, 0.6583], ["O", 0.7502, 0.7819, 0.7604], ["O", 0.5034, 0.6405, 0.782], ["Ti", 0.5772, 0.596, 0.7478], ["O", 0.7643, 0.7248, 0.9113], ["Hf", 0.2853, 0.2822, 0.9328], ["O", 0.6585, 0.3384, 0.9615], ["Hf", 0.7729, 0.3975, 0.7459], ["O", 0.1795, 0.3278, 0.9625], ["O", 0.6531, 0.3249, 0.6617], ["Hf", 0.3659, 0.0283, 0.7366], ["O", 0.3726, 0.0246, 0.901], ["O", 0.0512, 0.1871, 0.8355], ["O", 0.1594, 0.1066, 0.9077], ["Hf", 0.2933, 0.8762, 0.8027], ["O", 0.9224, 0.6179, 0.7706], ["O", 0.1549, 0.8128, 0.962], ["O", 0.4712, 0.4257, 0.713], ["O", 0.0579, 0.8079, 0.9015], ["O", 0.7581, 0.8549, 0.8213], ["O", 0.9977, 0.0227, 0.7766], ["O", 0.8969, 0.6088, 0.8337], ["O", 0.5196, 0.8383, 0.9022], ["O", 0.6623, 0.8393, 0.9624], ["Hf", 0.2844, 0.2779, 0.6951], ["O", 0.3256, 0.8997, 0.8497], ["O", 0.3316, 0.6714, 0.6595], ["O", 0.6751, 0.8479, 0.6613], ["O", 0.1607, 0.3316, 0.6608], ["O", 0.8335, 0.1901, 0.6608], ["Hf", 0.0503, 0.65, 0.9321], ["O", 0.9627, 0.9018, 0.8659], ["O", 0.58, 0.2346, 0.725], ["O", 0.1769, 0.3629, 0.7781], ["O", 0.1454, 0.9476, 0.8233], ["O", 0.187, 0.9001, 0.7651], ["O", 0.9988, 0.5057, 0.6593], ["Hf", 0.1703, 0.3847, 0.8225], ["Ti", 0.4406, 0.4008, 0.8697], ["O", 0.3572, 0.4697, 0.8437], ["O", 0.3428, 0.1674, 0.9624], ["O", 0.635, 0.1095, 0.8407], ["Hf", 0.1895, 0.5332, 0.7534], ["O", 0.0906, 0.5442, 0.7127], ["O", 0.2524, 0.8279, 0.7119], ["Hf", 0.6811, 0.5285, 0.933], ["O", 0.9628, 0.3935, 0.7632], ["Hf", 0.5073, 0.1621, 0.9344], ["Ti", 0.9166, 0.4971, 0.8056], ["O", 0.9756, 0.8154, 0.7146], ["O", 0.9915, 0.9964, 0.6597], ["O", 0.8515, 0.5349, 0.9077], ["O", 0.8348, 0.2594, 0.7166], ["O", 0.8365, 0.6506, 0.9632], ["Hf", 0.8506, 0.6681, 0.8736], ["O", 0.514, 0.0125, 0.9626], ["O", 0.5072, 0.8904, 0.8019], ["O", 0.4953, 0.331, 0.9144], ["O", 0.2643, 0.1242, 0.7217], ["O", 0.505, 0.4984, 0.9611], ["O", 0.6344, 0.5231, 0.8688], ["O", 0.9941, 0.9867, 0.9625], ["Hf", 0.3731, 0.6478, 0.921], ["O", 0.5187, 0.5007, 0.658], ["O", 0.0023, 0.4998, 0.9633], ["O", 0.5316, 0.9808, 0.718], ["Hf", 0.5101, 0.9874, 0.8753], ["O", 0.3809, 0.6424, 0.7281], ["O", 0.6421, 0.4837, 0.759], ["Hf", 0.9752, 0.9889, 0.824], ["Hf", 0.9571, 0.9298, 0.9195], ["O", 0.3529, 0.4593, 0.9045], ["O", 0.4494, 0.0688, 0.7811], ["Hf", 0.968, 0.8222, 0.7589], ["O", 0.0331, 0.4536, 0.8274], ["O", 0.3483, 0.2083, 0.8599], ["O", 0.1227, 0.3081, 0.7195], ["O", 0.3295, 0.189, 0.6602], ["O", 0.1968, 0.6324, 0.9078], ["O", 0.644, 0.1315, 0.908], ["Hf", 0.9533, 0.1711, 0.7535], ["Hf", 0.4042, 0.7884, 0.697], ["O", 0.8158, 0.5169, 0.7076], ["Ti", 0.6326, 0.1145, 0.8004], ["Hf", 0.6497, 0.1598, 0.6899], ["O", 0.5052, 0.9966, 0.6608]]}, "definitions": "The barrier for holes is the channel's valence edge less the insulator's, and that for electrons is the insulator's conduction edge less the channel's. By our own rule, the glass's valence edge passes over one filled level for every 20 anions, which in oxides usually puts it 0.2 to 0.7 eV under the highest, and with nitrogen can put it further. Its conduction edge passes over up to as many empty levels that are spread over fewer than ten atoms.", "run_times": ["r²SCAN and HSE06 on the channel's crystal (8 atoms): 8 s on 16 vCPUs (Intel Xeon).", "melt, quench and vibrations of the glass with PET-MAD, 6 runs (105 atoms): 1,038 to 2,885 s each on 4 vCPUs (AMD EPYC, Intel Xeon).", "r²SCAN relaxation of the glass in the DFT code, 6 runs (105 atoms): 262 to 854 s each on 16 vCPUs (AMD EPYC, Intel Xeon).", "levels of the glass in the DFT code, once with HSE06 and twice with dielectric-dependent PBE0, 6 runs (105 atoms): 416 to 771 s each on 16 vCPUs (AMD EPYC, Intel Xeon).", "melt and quench of the insulator on the channel with PET-MAD, 10 runs (270 atoms): 1,219 to 1,654 s each on 16 vCPUs (AMD EPYC).", "r²SCAN relaxation of the stack in the DFT code, 10 runs (366 atoms): 202 to 742 s each on 16 vCPUs (AMD EPYC, Intel Xeon)."]}